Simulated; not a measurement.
{"formula": "La3Zn2Ga", "space_group": "P4/mmm", "property": "relaxed structure and formation energy", "method": {"name": "r²SCAN", "program": "dft", "known_error": "On alloys and other crystals with few anions or none in our tests, it missed measured formation enthalpies by 0.05 eV per atom and volumes by 1.5% on average. Its competing phases and elements may have used any of our builds. Put on one zero, their energies agreed within 0.13 meV per atom in nine of ten, but about one magnetic run in fifty ended in another state."}, "notes": ["A learned potential took the relaxation's first steps, and DFT finished it. No distortion of lower symmetry was looked for, except any that an order of spins or orbitals brings, so the crystal may be unstable against one.", "The hull is built from a list of measured and predicted phases of these elements, in the same method. Most of those were relaxed by a learned potential and then loosely by DFT, which in a few left the potential's cell as it was.", "The states at the Fermi level are averaged over about 0.1 eV.", "A label such as La1 counts that element's sites, in the structure's order.", "The formation energy is relative to double hcp La, hcp Zn and α-Ga."], "caution": "Some of these results are doubtful; see the notes after them.", "values": {"formation_energy_eV_per_atom": -0.422, "energy_above_hull_meV_per_atom": 32, "cohesive_energy_eV_per_atom": 3.35, "band_gap_eV": 0.0, "states_at_fermi_level_per_eV_per_atom": 0.97, "unenhanced_sommerfeld_coefficient_mJ_per_K2_per_mol_of_atoms": 2.3, "density_g_per_cm3": 6.42, "volume_Å3_per_atom": 26.6, "magnetic_order": "ferromagnetic", "kind_of_order_is_decided_in_this_method": false, "net_moment_μB_per_formula_unit": 0.39, "dimensions_of_bonding": 3, "is_polar": false, "nearest_neighbours_Å": {"La–Zn": 3.23, "La–Ga": 3.25}, "neighbours": {"La1": "8 Zn at 3.23 Å and 6 La (4 at 3.74 and 2 at 3.82 Å)", "La2": "4 Ga at 3.25 Å, 4 Zn at 3.29 Å and 6 La (4 at 3.74, 1 at 3.79 and 1 at 3.82 Å)", "Zn": "8 La (4 at 3.23 and 4 at 3.29 Å)", "Ga": "8 La at 3.25 Å"}, "shortest_distances_of_other_pairs_Å": {"Zn–Zn": 3.73, "Ga–Ga": 3.74, "Zn–Ga": 3.85}, "lowest_mixture_of_other_formulas": [{"formula": "La5Ga3", "space_group": "P4/ncc", "share_of_atoms": 0.444, "formation_energy_eV_per_atom": -0.557, "structure_is_from": "the Materials Project"}, {"formula": "LaZn2", "space_group": "Imma", "share_of_atoms": 0.333, "formation_energy_eV_per_atom": -0.4, "structure_is_from": "the Materials Project"}, {"formula": "LaZn", "space_group": "Pm-3m", "share_of_atoms": 0.222, "formation_energy_eV_per_atom": -0.329, "structure_is_from": "the Materials Project"}], "energy_above_that_mixture_meV_per_atom": 32}, "structure": {"cell": {"a": 3.737, "c": 11.428}, "sites": [["La", "1a", 0, 0, 0], ["La", "2g", 0, 0, 0.334], ["Zn", "2h", 0.5, 0.5, 0.1632], ["Ga", "1d", 0.5, 0.5, 0.5]], "relaxed_in": "r²SCAN", "before_relaxation": {"source": "a calculated one from the Alexandria database", "space_group": "P4/mmm", "cell": {"a": 3.749, "c": 11.38}, "sites": [["La", "1a", 0, 0, 0], ["La", "2g", 0, 0, 0.3348], ["Zn", "2h", 0.5, 0.5, 0.1643], ["Ga", "1d", 0.5, 0.5, 0.5]]}}, "notes_on_the_results": {"notes": ["Another structure of this formula, one from Alexandria in space group Cmmm, lies 3 meV per atom below the crystal, which counts as a tie, and has nearly the same volume.", "The magnetic order is undecided, since a rougher run with opposed spins, which are slight within the atomic spheres, ended near or below parallel spins and wasn't followed up. DFT often gives a metal weak moments that the real one lacks, so this one's may not be real."]}, "run_times": {"relaxation_and_ground_state": ["The learned potential PET-MAD, first guess at the structure, which DFT may not use (6 atoms): 10 s on 4 vCPUs (Intel Xeon).", "r²SCAN single point, 11 runs: from 7 s (6 atoms, 196 k-points, light settings) to 42 s (6 atoms, 588 k-points, spin-polarised) on 4 vCPUs, summing to 3.2 min.", "r²SCAN single point (12 atoms, 128 k-points, spin-polarised, light settings): 13 s on 16 vCPUs (AMD EPYC).", "r²SCAN relaxation (6 atoms, 256 k-points, spin-polarised, 4 steps): 9 s on 16 vCPUs (AMD EPYC).", "r²SCAN single point with band energies (6 atoms, 588 k-points, bands at 149 k-points, spin-polarised): 17 s on 16 vCPUs (AMD EPYC).", "Together these used 24 vCPU-minutes."]}}